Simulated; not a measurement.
{"formula": "K2WBr6", "space_group": "I4/m", "property": "magnetic ground state among collinear orders", "method": {"name": "r²SCAN+U+rVV10 (U = 3 eV on W)", "program": "dft", "known_error": "On oxides and halides with a U in our tests, it told rightly whether a magnet has a net moment or is an antiferromagnet in 158 of 184, missed measured ordered moments by 0.3 μB on average, and gave an order to 10 of 11 that really have none. Its competing phases and elements may have used any of our builds. Put on one zero, their energies agreed within 0.13 meV per atom in nine of ten, but about one magnetic run in fifty ended in another state."}, "notes": ["The moments are spins alone, and a site's is that within a sphere whose radius is about 0.4 of its atom's shortest bond. That holds only a third to three quarters of a 4d or 5d ion's spin.", "The values with spin–orbit coupling rest on a further run, with no atom moved and the spins started along c. All the others leave it out.", "The magnetic orders were compared without spin–orbit coupling, which is strong on W, and can change which is lowest."], "caution": "Some of these results are doubtful; see the notes after them.", "values": {"magnetic_order": "antiferromagnetic", "kind_of_order_is_decided_in_this_method": true, "net_moment_μB_per_formula_unit": 0.0, "site_moments_μB": {"W": [1.4, -1.4]}, "with_spin_orbit": {"sizes_of_spin_moments_μB": {"W": 1.36}}, "without_it_on_the_same_k_points": {"sizes_of_spin_moments_μB": {"W": 1.4}}, "list_of_orders": [{"order": "the ground state's order (spins opposed in none of the W–W pairs at 7.02 Å and all at 7.48 Å)", "energy_meV_per_magnetic_atom": -4.0}, {"order": "spins opposed in all of the W–W pairs at 7.02 Å and half at 7.48 Å", "energy_meV_per_magnetic_atom": -3.2}, {"order": "spins opposed in half of the W–W pairs at 7.02 Å and half at 7.48 Å", "energy_meV_per_magnetic_atom": -2.7}, {"order": "parallel spins", "energy_meV_per_magnetic_atom": 0}]}, "structure": {"cell": {"a": 7.025, "c": 11.175}, "sites": [["K", "4d", 0, 0.5, 0.25], ["W", "2a", 0, 0, 0], ["Br", "4e", 0, 0, 0.2329], ["Br", "8h", 0.1928, 0.3047, 0]], "relaxed_in": "r²SCAN+U+rVV10 (U = 3 eV on W)", "starting_structure": "a calculated one, made by putting other elements into a structure from the Materials Project or the Crystallography Open Database and relaxing it with the learned potential PET-OMat"}, "ground_state": {"method": "r²SCAN+U+rVV10", "program": "dft", "energy_above_hull_meV_per_atom": 0}, "notes_on_the_results": {"notes": ["By their coarse meshes of k-points, the list's energies can be several meV off.", "Spins are parallel out to 7.02 Å, and opposed in all of the W–W pairs at 7.48 Å and in none at 9.93 Å. The spins form alternating (001) layers, 5.6 Å apart. With its spins parallel, the net moment is 2.00 μB per formula unit, which counts the spin outside the spheres too.", "This is the lowest state found from five collinear starts. The list's distances and energies, per W, are from rougher runs with fewer k-points, on the structure relaxed from parallel spins. With the full k-points, and relaxed only where that promised a gain, this state lies 4.0 meV per W below parallel spins. Relaxing this order promised next to no gain, so its structure is the one to which the parallel start relaxed. The list leaves out the state without moments, which lies at +1834.", "The electrons with a U may settle in several states, and this is the lowest that a search found in this cell.", "The gap in r²SCAN+U+rVV10 may be too narrow, but a U on Mo or W can also open a gap in a crystal that is really a metal."]}}